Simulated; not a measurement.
{"formula": "SmFe4Al8", "space_group": "I4/mmm", "property": "optical response and colour of a metal", "method": {"name": "r²SCAN", "program": "our DFT code", "known_error": "In our tests on 21 metals, its reflectance near 633 nm missed the measured one by 4 percentage points in the median, but by 19 to 28 in copper, TiN and AuAl₂, and in an earlier test by 38 in VN."}, "notes": ["The spectrum is that of independent particles, without local fields or spin–orbit coupling. The free electrons' damping isn't calculated, but taken as 0.1 eV. The transitions between bands are smeared by 0.1 eV, and their lifetimes, which would smooth peaks and dips, are left out.", "A reflectance is a flat surface's at normal incidence, and the colour is that of its mirror reflection in daylight. They and ε are means over polarisations. The film is free-standing and has that mean ε, and the sunlight is AM1.5G. The sphere is far smaller than the wavelength, and a value for a range is a mean over photon energy.", "These are the figures of the magnetic order that is given, and can change much with that order. The plasma energy and colour can be far off if the moments are false. The 4f electrons of Sm are held in the core, so every transition from or to them is missing.", "The lowest plasmon is taken as the first energy at which ε₁ rises through zero with an ε₂ under 2, or under 5 if that zero is sharp. The strongest peak of energy loss can lie far higher. Over 8 eV ε₁ often grazes zero, so the plasmon can be many eV wide, and another zero could have counted. Its energy hasn't been tested against measurement.", "The remaining notes are on the crystal's structure and ground state.", "Sm is calculated as trivalent, with its 4f electrons held in the core, so their moment and levels are left out. Its PAW file is pslibrary's, regenerated with an added f projector that was set by agreement with VASP.", "r²SCAN can give a metal moments that are too large, or that the real one lacks, and can choose the wrong order."], "caution": "The crystal's structure or ground state is in some doubt; see the notes after the results.", "values": {"unscreened_plasma_energy_of_free_electrons_eV": 3.88, "least_unscreened_plasma_energy_over_polarisations_eV": 3.07, "polarisation_of_plasmon_and_onset": "across c", "lowest_plasmon_eV": 17.08, "interband_onset_eV": null, "reflectance_percent": {"450 nm": 47, "550 nm": 47, "633 nm": 52, "650 nm": 53}, "permittivity_at_633_nm": {"ε1": 0.04, "ε2": 18}, "interband_ε2": {"0.5 eV": 58, "0.75 eV": 36, "1 eV": 31, "1.25 eV": 26, "1.5 eV": 23, "2 eV": 18, "3 eV": 16, "5 eV": 13}, "colour_CIELAB": {"L*": 75, "a*": 4, "b*": 1, "C*": 4}, "sunlight_absorbed_by_an_opaque_piece_percent": 44, "daylight_through_a_10_nm_film_percent": 28, "width_of_hyperbolic_range_eV": 0.0, "absorption_of_a_small_sphere_in_water_um2_per_um3": {"400 to 700 nm": 14, "700 to 1350 nm": 5.5}, "mean_interband_ε2_from_800_to_2500_nm": 32}, "structure": {"cell": {"a": 8.767, "c": 5.002}, "sites": [["Sm", "2a", 0, 0, 0], ["Fe", "8f", 0.25, 0.25, 0.25], ["Al", "8i", 0.3428, 0, 0], ["Al", "8j", 0.276, 0.5, 0]], "relaxed_in": "r²SCAN", "starting_structure": "a calculated one from the Materials Project"}, "ground_state": {"method": "r²SCAN", "program": "our DFT code", "energy_above_hull_meV_per_atom": 0, "magnetic_order_without_4f_moments": "ferromagnetic", "kind_of_order_is_decided_in_this_method": false}, "notes_on_the_results": {"notes": ["The free electrons' plasma energy is 3.88 eV (4.2 across c and 3.1 along c). The plasmon is given for light polarised across c, where the crystal conducts best. That polarisation's ε₁ first rises through zero at 2.19 eV, but with an ε₂ of 15 that is too damped to count as a plasmon. The lowest zero that is sharp, or has little loss, is the plasmon at 17.08 eV.", "For light polarised across c, the ε₂ of the transitions between bands is already over 1 at 0.3 eV, the lowest energy that is looked at, so no onset is given. A clear window, in which it stays under 1 just above the plasmon, is looked for only where the plasmon lies under 5 eV.", "At 633 nm, by axis, ε is −1.4 + 18i across c and 2.9 + 20i along c.", "The absorption of a small sphere of it in water has no strong, clear peak between 0.5 and 5 eV, but rises to 42 μm² per μm³ by 5 eV. The sphere's plasmon needs ε₁ near −3.5 and a small ε₂.", "From 0.62 eV to 2.19 eV, ε₁ is negative for one polarisation and positive for another, and that is the widest of several such stretches. But to count as hyperbolic it has to be larger in size than ε₂ in both, and no such range is 0.05 eV wide. Within that stretch it comes nearest at 0.88 eV, where ε is −19 + 36i across c and 10 + 32i along c.", "The remaining notes are on the crystal's structure and ground state.", "The magnetic order is undecided, since the lowest states are too close to rank with confidence."]}, "run_times": {"this_property": ["Our DFT code, r²SCAN single point with independent-particle optics (13 atoms, 500 k-points, 84 empty bands, spin-polarised): 16 min on 16 vCPUs (AMD EPYC)."]}}